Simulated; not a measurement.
{"formula": "LaCePt2Sb2", "space_group": "P3m1", "property": "relaxed structure and formation energy", "method": {"name": "r²SCAN+rVV10", "program": "our DFT code", "known_error": "On compounds with a large volume per atom in our tests, it missed measured formation enthalpies by 0.06 eV per atom and volumes by 1.7% on average. Its competing phases and elements may have used any of our builds. Put on one zero, their energies agreed within 0.13 meV per atom in nine of ten, but about one magnetic run in fifty ended in another state."}, "notes": ["The values with spin–orbit coupling rest on a further run, with no atom moved and the spins started along c. All the others leave it out. In our tests on six compounds, our DFT code and VASP differed by 0.01 eV per atom on average in the coupling's effect on the formation energy.", "The hull is built from a list of measured and predicted phases of these elements, in the same method. Most of those were relaxed by a learned potential and then loosely by DFT, which in a few left the potential's cell as it was.", "In our tests the cohesive energies of 22 transition metals missed by 0.4 eV per atom on average, and a compound carries its elements' errors in proportion.", "The states at the Fermi level are averaged over about 0.1 eV.", "A label such as Pt1 counts that element's sites, in the structure's order.", "The formation energy is relative to double hcp La, fcc Ce, fcc Pt and rhombohedral Sb.", "Our list of phases has no other structure of this formula, so none was compared.", "r²SCAN leaves the 4f electron of trivalent Ce at the Fermi level, which can make an insulator a metal. A partly filled 4f shell has several states in r²SCAN, and a calculation can end in one that is up to 0.1 eV per atom above the lowest.", "r²SCAN+rVV10 can give a metal moments that are too large, or that the real one lacks, and can choose the wrong order.", "The moment on Ce is the spin alone, without the orbital moment, which opposes the spin and is usually larger."], "caution": "Some of these results are doubtful; see the notes after them.", "values": {"formation_energy_eV_per_atom": -1.272, "energy_above_hull_meV_per_atom": 6, "cohesive_energy_eV_per_atom": 5.67, "band_gap_eV": 0.0, "states_at_fermi_level_per_eV_per_atom": 0.16, "unenhanced_sommerfeld_coefficient_mJ_per_K2_per_mol_of_atoms": 0.38, "density_g_per_cm3": 10.21, "volume_Å3_per_atom": 24.73, "magnetic_order": "ferromagnetic", "kind_of_order_is_decided_in_this_method": false, "net_moment_μB_per_formula_unit": 1.05, "formation_energy_with_spin_orbit_eV_per_atom": -1.25, "band_gap_with_spin_orbit_eV": 0.0, "states_at_fermi_level_with_spin_orbit_per_eV_per_atom": 0.16, "dimensions_of_bonding": 3, "is_polar": true, "nearest_neighbours_Å": {"Pt–Sb": 2.65, "Ce–Pt": 3.16, "La–Pt": 3.22}, "neighbours": {"La": "6 Pt (3 at 3.22 and 3 at 3.54 Å) and 6 Sb (3 at 3.31 and 3 at 3.41 Å)", "Ce": "6 Pt (3 at 3.16 and 3 at 3.48 Å) and 6 Sb (3 at 3.28 and 3 at 3.38 Å)", "Pt1": "3 Sb at 2.65 Å, 3 La at 3.22 Å and 3 Ce at 3.48 Å", "Pt2": "3 Sb at 2.66 Å, 3 Ce at 3.16 Å and 3 La at 3.54 Å", "Sb1": "3 Pt at 2.66 Å, 3 La at 3.31 Å and 3 Ce at 3.38 Å", "Sb2": "3 Pt at 2.65 Å, 3 Ce at 3.28 Å and 3 La at 3.41 Å"}, "lowest_mixture_of_other_formulas": [{"formula": "CePtSb", "space_group": "P6_3mc", "share_of_atoms": 0.5, "formation_energy_eV_per_atom": -1.232, "structure_is_by_analogy": true}, {"formula": "LaPtSb", "space_group": "P6_3mc", "share_of_atoms": 0.5, "formation_energy_eV_per_atom": -1.325, "structure_is_by_analogy": true}], "energy_above_that_mixture_meV_per_atom": 6}, "structure": {"cell": {"a": 4.56, "c": 8.242}, "sites": [["La", "1a", 0, 0, 0], ["Ce", "1a", 0, 0, 0.5008], ["Pt", "1b", "1/3", "2/3", 0.2246], ["Pt", "1c", "2/3", "1/3", 0.7131], ["Sb", "1b", "1/3", "2/3", 0.7572], ["Sb", "1c", "2/3", "1/3", 0.2632]], "relaxed_in": "r²SCAN+rVV10", "before_relaxation": {"source": "a calculated one from the Open Quantum Materials Database", "space_group": "P3m1", "cell": {"a": 4.604, "c": 8.254}, "sites": [["La", "1a", 0, 0, 0], ["Ce", "1a", 0, 0, 0.5003], ["Pt", "1b", "1/3", "2/3", 0.2148], ["Pt", "1c", "2/3", "1/3", 0.7132], ["Sb", "1b", "1/3", "2/3", 0.7606], ["Sb", "1c", "2/3", "1/3", 0.2609]]}}, "notes_on_the_results": {"notes": ["DFT reaches this structure both by itself and after a learned potential has taken the relaxation's first steps. No distortion of lower symmetry was looked for, except any that an order of spins or orbitals brings, so the crystal may be unstable against one.", "The magnetic order is undecided, since the lowest states are too close to rank with confidence.", "It has no gap, as the valence and conduction bands overlap, by at least 0.55 eV.", "With spin–orbit coupling it has no gap, as the valence and conduction bands, of both spins together, overlap by at least 0.41 eV. Without it there is none, as they overlap by at least 0.41 eV. The two overlaps come from different k-points, so a change in them needn't all be the coupling's."]}, "run_times": {"relaxation_and_ground_state": ["The learned potential PET-MAD, first guess at the structure, which DFT may not use (6 atoms): 18 s on 4 vCPUs (AMD EPYC).", "Our DFT code, r²SCAN+rVV10 single point, 4 runs (6 atoms): from 12 s (75 k-points, spin-polarised) to 18 s (288 k-points, spin-polarised, light settings) on 4 vCPUs (Intel Xeon), summing to 58 s.", "Our DFT code, r²SCAN+rVV10 single point, 5 runs (spin-polarised): from 10 s (12 atoms, 144 k-points, light settings) to 48 s (12 atoms, 432 k-points) on 16 vCPUs, summing to 2.0 min.", "Our DFT code, r²SCAN+rVV10 relaxation, 2 runs (6 atoms, spin-polarised): 13 s (144 k-points, 5 steps) and 52 s (320 k-points, 12 steps) on 16 vCPUs (Intel Xeon).", "Our DFT code, r²SCAN+rVV10 single point (6 atoms, 75 k-points, spin-polarised): 41 s on 4 vCPUs (Intel Xeon).", "Our DFT code, r²SCAN+rVV10 single point (12 atoms, 144 k-points, spin-polarised, light settings): 48 s on 16 vCPUs (Intel Xeon).", "Our DFT code, r²SCAN+rVV10 single point with band energies, 4 runs (6 atoms, 864 k-points, spin-polarised): from 18 s (bands at 11 k-points) to 45 s (bands at 628 k-points) on 16 vCPUs (Intel Xeon), summing to 2.0 min.", "Our DFT code, r²SCAN+rVV10 single point with density of states (6 atoms, 196 k-points, 1,568-point k-mesh for the density of states, spin-polarised): 11 s on 16 vCPUs (Intel Xeon).", "Our DFT code, r²SCAN+rVV10+SOC single point with density of states (6 atoms, 196 k-points, 1,568-point k-mesh for the density of states): 64 s on 16 vCPUs (Intel Xeon).", "Our DFT code, r²SCAN+rVV10+SOC single point with band energies (6 atoms, 196 k-points, bands at 14 k-points): 22 s on 16 vCPUs (Intel Xeon).", "Together these used 2.1 vCPU-hours."]}}